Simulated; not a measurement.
{"formula": "Mg2ZnO3", "space_group": "P-3m1", "property": "point defect", "of": {"defect": "Zn vacancy"}, "method": {"name": "HSE06 supercell at one k-point, with the atoms held where r²SCAN left them after a search in PBEsol, and corrected for its size", "program": "VASP 6.6.1, with our DFT code for the band gap and the permittivities, and pydefect 0.10.1 for the correction", "known_error": "This sort of defect wasn't checked systematically, but donors' levels deeper than 0.1 eV were 0.3 eV from measured ones on average, and anion vacancies' 0.5 eV; it binds localised holes less deeply than our study in r²SCAN, by up to 2 eV in the widest gaps."}, "notes": ["Charges from +2 to −2 were calculated, in a supercell of 96 atoms whose images lie 10.4 Å apart. There, at one mean-value k-point, away from Γ, VASP relaxed 23 defect structures with PBEsol, and then, with r²SCAN, the best at each charge that the defect held. A relaxation stops, often at its first step in the second functional, once it is predicted to gain under 4 meV more in the first or 8 meV in the second, and that gain is counted. One that runs out of steps may have up to 50 meV left. The size correction (after Kumagai and Oba) uses a static permittivity of 12.3 to 14.2 by axis.", "At a charge of 0 or above, the vacancy's holes can bond the anions around it in many ways. So further starting structures brought those anions together, or moved one towards the empty site. The most promising new structures, if any, were also relaxed in r²SCAN, and count where it finds them clearly lower. A still lower one isn't ruled out.", "Only the nearest neighbours are listed, so longer bonds may be left out.", "The remaining notes are on the crystal's structure and ground state.", "The gap in r²SCAN is typically 20 to 30% too narrow, by our tests."], "caution": "Some of these results are doubtful; see the notes after them.", "structure": {"cell": {"a": 2.991, "c": 7.307}, "sites": [["Mg", "2d", "1/3", "2/3", 0.3341], ["Zn", "1a", 0, 0, 0], ["O", "1b", 0, 0, 0.5], ["O", "2d", "1/3", "2/3", 0.8283]], "relaxed_in": "r²SCAN", "starting_structure": "a calculated one from the Materials Project"}, "values": {"host_band_gap_eV": 4.97, "stable_charges": null, "transition_levels": [{"charges": "+2/-1", "above_valence_band_eV": null, "below_conduction_band_eV": null}, {"charges": "-1/-2", "above_valence_band_eV": null, "below_conduction_band_eV": null}]}, "ground_state": {"method": "r²SCAN", "program": "our DFT code", "energy_above_hull_meV_per_atom": 34, "magnetic_order": "none"}, "notes_on_the_results": {"notes": ["VASP then ran HSE06 on five of the defect's structures and on the perfect cell, with the atoms held. Those are the states that were stable in r²SCAN or might become so, and the hybrid hasn't tested any other charge. The valence-band top is the perfect cell's highest level, moved by r²SCAN's step from its k-point to the true top, and the gap of 5.0 eV is HSE06's by our DFT code.", "As the Fermi level rises through the gap, the defect's charge seems to go from +2 to −1, then −2. (+2/−1) isn't settled: at a charge of −1, the study in r²SCAN, with self-interaction taken out, traps its hole, and the hybrid binds it less than that study does, and by under 0.6 eV if at all, on a structure from that study. The charge of +2 may not be stable at all, since the state at a charge of −1 may lie lower. (−1/−2) isn't settled: at a charge of −1, the study in r²SCAN, with self-interaction taken out, traps its hole, and the hybrid binds it less than that study does, and by under 0.6 eV if at all, on a structure from that study. Whatever that state's energy, the charges 0 and −2 cross 0.37 eV above the valence-band top and 4.60 eV below the conduction-band bottom.", "Counting from the valence-band top, the study from r²SCAN's energies, in the same gap, has (+2/−1) unsettled at 0.32 eV; (−1/−2) at 1.13 eV. That study's energy at a charge of −1 isn't plain r²SCAN's, whose self-interaction tends to spread a carrier. The trapped hole's energy is taken from its orbital, as calculated in the same structure without that carrier. Not all of that study's levels are settled.", "At a charge of −2, its 6 nearest O (at first 2.13 Å away) move about 0.1 Å outwards. At a charge of +2, one O atom nearby moves 1.8 Å, into the empty site, and then has 2 O at 1.49 Å.", "At a charge of +2, HSE06 leaves a force of 1.2 eV/Å, net of any in the perfect cell, on an atom, so that state might gain up to some tenths of an eV by relaxing. With self-interaction taken out, the study in r²SCAN traps a hole 1.13 eV from the valence-band top, at a charge of −1. Methods can differ by half an eV or more on such a carrier, even on one structure.", "These further numbers aren't settled. A state at a charge of −1 isn't counted, since a carrier is bound less than in r²SCAN with its self-interaction taken out. If it is counted, then by HSE06's own states, at +2, +1, 0, −1 and −2, (+2/−1) lies 0.51 eV above the valence-band top, and (−1/−2) lies 0.56 eV above the valence-band top.", "The study in r²SCAN has these doubts, which the hybrid hasn't tested. With the Fermi level at the valence-band top, Mg on Zn's site and a distant vacancy of Mg together cost 1.1 eV less, so there this vacancy may turn into such a pair.", "HSE06 often makes so wide a gap too narrow, by a few tenths of an eV or, in the widest, by over 2 eV, so levels may lie further from one edge or both than is given, and one just inside the true gap may be missed.", "The remaining notes are on the crystal's structure and ground state.", "Learned potentials relaxed some other structures of this formula and put them higher, and DFT didn't calculate them, so one may still be lower."]}, "run_times": {"this_property": ["Our DFT code, r²SCAN single point (6 atoms, 243 k-points): 3 s on 4 vCPUs (AMD EPYC 9R45).", "Our DFT code, HSE06 single point with band energies (6 atoms, 147 k-points, bands at 3 k-points): 15 s on 16 vCPUs (AMD EPYC).", "Our DFT code, r²SCAN single point with band energies (6 atoms, 400 k-points, bands at 4 k-points): 3 s on 4 vCPUs (AMD EPYC 9R45).", "Our DFT code, r²SCAN DFPT Γ-point phonons, permittivity and Born charges with their ground state (6 atoms, 243 k-points, further k-points of its own for the field's response): 12 s on 4 vCPUs (AMD EPYC 9R45).", "pydefect, finite-size charge corrections, 27 runs: 1 to 3 s each on 4 vCPUs, summing to 61 s.", "Its runs, timed or not, include those on the perfect crystal, and the semilocal search for the defect's structures."]}}